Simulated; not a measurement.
{"property": "adsorption energy", "adsorbate": "tBuCOOH", "adsorbate_name": "pivalic acid", "adsorbate_formula": "C5H10O2", "surface": "Ru(0001), with a full layer of H in fcc hollows", "series": ["Adsorption of the carboxylic acids, RCOOH, on Ru(0001), with a full layer of H in fcc hollows, changing the group R", "Adsorption of tBuCOOH on Ru(0001), changing how the surface is ended"], "definition": "The energy of the slab with one adsorbate, less those of the relaxed clean slab and the free adsorbate, so that a negative one means binding. It has no zero-point, thermal or spin–orbit term.", "method": "Plane-wave PAW DFT, with a dipole correction and Gaussian smearing of 0.2 eV, extrapolated to none. r²SCAN+rVV10 relaxed the slabs at a cutoff of 570 eV with a shifted 2×2 mesh, and their energies are single points with a shifted 3×3 mesh. rev-vdW-DF2 and vdW-DF2 each relaxed the lowest structure and its references again, with no search of its own (so a looser form may be lower in it) and with the slab scaled to its own lattice, at 510 eV (570 for vdW-DF2). The free adsorbate is in a box, at Γ with 0.01 eV of smearing, relaxed from a conformer that the learned potential OrbMol chose. The DFT code's cutoffs are the middle of a smooth edge, and its single points have its search for lower electronic states. The slab's runs have no spin.", "slab": "The slab was cut from the bulk crystal, with 4 atomic layers. The lowest 2 are held at the bulk's places. Its cell has 64 Ru and 16 H, and one adsorbate on one side, which is 0.99 per nm².", "search": "The learned potential PET-MAD with D3 and another learned potential proposed poses from 240 starts and 48 further moves. DFT took a few steps in 10 trials, and went on to relax 5. The search was for the whole molecule, and didn't look for its reactions, whose products may lie much lower. Starts were put in contact, so a barrier may lie between the gas and a structure here.", "known_errors": "This sort of face wasn't checked against measurements. On others r²SCAN+rVV10 mostly bound small adsorbates too strongly, with mean errors of 23% for atoms, radicals and CO on bare metals, 31% for other molecules there and 41% on bare conducting compounds. Against the RPA on its own structures, on Cu, Ru, Mo and TiN, r²SCAN+rVV10 bound molecules more strongly by 0.42 eV on average (44%, in 38 cases), and atoms and radicals by 0.45 eV (12%, in 17). rev-vdW-DF2 did so by 21% and 13%. In 70 random cases, two searches that were at least as thorough as this one differed by over 0.05 eV in five (by up to 1.2 eV, or about 50%), and in a sixth only one of them found a minimum with the molecule whole. So a lower structure is missed in a few per cent or more. In 25 cases, 1.3 to 2 times the area moved the energy by 0.02 eV on average (1%), and 0.19 at most. On ten metallic faces two more held layers moved CO's and O's energies by 0.06 eV on average (2%), and by 0.13 at most.", "adsorption_energy_eV": {"r²SCAN+rVV10": -0.52, "rev-vdW-DF2": -0.42, "vdW-DF2": -0.41}, "agreement": "The 3 functionals agree on the sign. They span 0.11 eV, or 21% of r²SCAN+rVV10's value.", "log10_of_the_desorption_rate_per_s": {"about": "Only an estimate, which takes the binding energy for the barrier. Its prefactor of 1e16 per second is assumed, and could be off by two or three powers of ten. Each 0.1 eV of error in the energy is about another, and r²SCAN+rVV10 mostly binds too strongly, so the true rate is probably higher, and may lie outside the range. A reaction may come first.", "150 °C": {"r²SCAN+rVV10": 10, "range_over_the_functionals": [10, 11]}, "300 °C": {"r²SCAN+rVV10": 11, "range_over_the_functionals": [11, 12]}}, "in_r²SCAN+rVV10": {"geometry": {"about": "A bond here is a distance within 0.4 Å of the sum of two covalent radii, or 0.3 Å with H.", "binding": "No atom of it is within bonding distance of the surface, and it has no ordinary hydrogen bond.", "pair_that_comes_nearest_to_a_bond_ang": {"adsorbate O to surface Ru": 3.27}, "height_of_its_lowest_O_over_the_outermost_Ru_ang": 3.26, "largest_move_in_the_slab_but_for_H_ang": {"Ru": 0.0}, "shortest_distance_to_its_periodic_images_ang": 6.15}, "parts_of_the_energy_eV": {"straining_the_slab": 0.01, "straining_the_adsorbate": 0.01, "between_its_periodic_images_without_the_slab": -0.01, "joining_the_two_in_those_shapes": -0.53}, "rVV10's_term_within_the_whole_eV": -0.4, "bader_charges_e": {"net_on_the_adsorbate's_atoms": -0.03}, "dipole_of_the_free_adsorbate_debye": 1.76, "work_function_clean_and_covered_eV": [5.08, 4.7], "d_band_centre_of_the_clean_site_from_the_fermi_level_eV": {"Ru": -1.82}, "other_relaxed_structures": [{"binding": "It has become C5H11O2 (with H from the slab, bonded to the surface's Ru). Within the slab 3 Ru–H bonds opened.", "energy_from_the_same_zero_eV": -0.37}], "structure": {"about": "In Å, from the slab's nearest atom, with z along the outward normal.", "cell_ang": [[10.788, 0.0, 0.0], [-5.394, 9.343, 0.0], [0.0, 0.0, 28.0]], "adsorbate": ["C -0.03 2.23 5.02", "C 0.06 2.65 3.54", "C 1.29 3.52 3.32", "C -1.21 3.40 3.14", "C 0.20 1.36 2.74", "O 1.23 0.96 2.25", "O -0.95 0.67 2.65", "H 0.86 1.68 5.33", "H -0.91 1.61 5.20", "H -0.11 3.12 5.64", "H 1.21 4.42 3.92", "H 2.20 2.99 3.59", "H 1.37 3.81 2.27", "H -2.11 2.80 3.30", "H -1.29 4.31 3.74", "H -1.18 3.70 2.09", "H -0.76 -0.13 2.14"], "nearest_atoms_of_the_slab": ["H 0.00 0.00 0.00", "H -1.32 2.35 0.02", "H 0.02 4.69 0.02", "H 1.37 2.39 0.01", "H -2.68 4.69 0.02", "H 2.72 4.70 0.02", "H 2.74 0.01 0.02", "H -2.68 0.02 0.02", "H -1.32 -2.31 0.02", "Ru 1.37 0.80 -1.02", "Ru -1.33 0.80 -1.02", "Ru 0.02 3.14 -1.02", "Ru -2.68 3.14 -1.02", "Ru 0.02 -1.53 -1.01", "Ru -1.33 5.47 -1.02", "Ru 2.72 3.14 -1.01", "Ru 1.37 5.47 -1.02", "H 1.36 -2.30 0.03", "H -4.02 2.36 0.02", "H 4.06 2.36 0.03"]}}, "as_the_other_functionals_relaxed_it": {"rev-vdW-DF2": {"lattice_longer_by_percent": 0.5, "distance_from_its_O_to_Ru_ang": 3.43}, "vdW-DF2": {"lattice_longer_by_percent": 3.6, "distance_from_its_O_to_Ru_ang": 3.49}}, "orbital_levels_from_the_vacuum_eV": {"about": "An empty level within 1.2 eV of the vacuum is left out.", "r²SCAN+rVV10": {"free_adsorbate": {"highest_filled": -6.61}}}, "runs_below": "They are those on the slab with its adsorbate, and any that ran out of memory. The references' had like inputs, and are left out with their warnings. The first steps were stopped after six on purpose, which the DFT code can call a failure.", "run_times": ["relaxations with a learned potential, and not DFT (97 atoms): 38 s on one shared H100.", "search for poses with the learned potential PET-MAD-S 1.6.0 and D3 (97 atoms): 1,108 s on 16 vCPUs (AMD EPYC).", "r²SCAN+rVV10 first steps from several poses in the DFT code, 3 runs (97 atoms): 400 to 2,160 s each on 8 vCPUs (AMD EPYC, Intel Xeon).", "r²SCAN+rVV10 relaxation, 5 runs (97 atoms): 72 to 949 s each on 8 vCPUs (AMD EPYC, Intel Xeon).", "r²SCAN+rVV10 single point, 4 runs (97 atoms): 427 to 716 s each on 8 vCPUs (AMD EPYC, Intel Xeon).", "rev-vdW-DF2 relaxation (97 atoms): 201 s on 8 vCPUs (AMD EPYC).", "rev-vdW-DF2 single point (97 atoms): 163 s on 8 vCPUs (Intel Xeon).", "vdW-DF2 relaxation (97 atoms): 387 s on 8 vCPUs (Intel Xeon).", "vdW-DF2 single point (97 atoms): 103 s on 8 vCPUs (AMD EPYC)."]}